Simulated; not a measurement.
{"formula": "AsP3", "space_group": "Pm", "property": "relaxed structure and formation energy", "method": {"name": "r²SCAN+rVV10", "program": "dft", "known_error": "On layered crystals in our tests, it missed measured formation enthalpies by 0.08 eV per atom and volumes by 1.9% on average. Its competing phases and elements may have used any of our builds. Put on one zero, their energies agreed within 0.13 meV per atom in nine of ten, but about one magnetic run in fifty ended in another state."}, "notes": ["A learned potential took the relaxation's first steps, and DFT finished it. No distortion of lower symmetry was looked for, except any that an order of spins or orbitals brings, so the crystal may be unstable against one.", "The hull is built from a list of measured and predicted phases of these elements, in the same method. Most of those were relaxed by a learned potential and then loosely by DFT, which in a few left the potential's cell as it was.", "A label such as P1 counts that element's sites, in the structure's order.", "The formation energy is relative to grey As and black P (measured enthalpies usually start from red P or else from white P, which lies higher)."], "caution": "Some of these results are doubtful; see the notes after them.", "structure": {"cell": {"a": 4.569, "b": 3.377, "c": 5.617, "beta": 102.8}, "sites": [["As", "1a", 0, 0, 0], ["P", "1a", 0.286, 0, 0.4107], ["P", "1b", 0.6062, 0.5, 0.4066], ["P", "1b", 0.6556, 0.5, 0.0192]], "relaxed_in": "r²SCAN+rVV10", "before_relaxation": {"source": "a calculated one from the Alexandria database", "space_group": "Pm", "cell": {"a": 4.628, "b": 3.398, "c": 5.794, "beta": 100.44}, "sites": [["As", "1a", 0, 0, 0], ["P", "1a", 0.2673, 0, 0.3981], ["P", "1b", 0.586, 0.5, 0.395], ["P", "1b", 0.6539, 0.5, 0.0206]]}}, "values": {"formation_energy_eV_per_atom": 0.038, "energy_above_hull_meV_per_atom": 38, "cohesive_energy_eV_per_atom": 3.39, "band_gap_eV": 0.17, "gap_is_direct": false, "least_direct_gap_eV": 0.4, "density_g_per_cm3": 3.3, "volume_Å3_per_atom": 21.13, "magnetic_order": "none", "dimensions_of_bonding": 2, "is_polar": true, "nearest_neighbours_Å": {"P–P": 2.24, "As–P": 2.33}, "neighbours": {"As": "3 P (2 at 2.33 and 1 at 2.39 Å)", "P1": "2 P at 2.24 Å and 1 As at 2.39 Å", "P2": "3 P at 2.24 Å", "P3": "1 P at 2.24 Å and 2 As at 2.33 Å"}, "lowest_mixture_of_other_formulas": [{"formula": "P", "share_of_atoms": 0.75}, {"formula": "As", "share_of_atoms": 0.25}], "energy_above_that_mixture_meV_per_atom": 38}, "notes_on_the_results": {"notes": ["With a gap as narrow as this crystal's, r²SCAN+rVV10 can put the wrong valley lowest, as it does in Ge.", "Through its 3 P, As shares corners with 2 As (As–P–As 93°).", "The strongest bonds, judged by their lengths, form layers, and the shortest contact between those is P–P at 3.40 Å.", "Another structure of this formula, one from Alexandria in space group Cm, lies 24 meV per atom above the crystal.", "No moments survive from a start with parallel spins.", "The band gap is indirect, from a point near k = (0.09, 0, −0.2) to the zone-boundary point k = (0, 0, 0.5). The least direct gap lies at the zone-boundary point k = (0, 0, 0.5). Here k is in the reciprocal axes of the conventional cell.", "In r²SCAN+rVV10, a gap as narrow as this crystal's is often half the real one, or less."]}, "run_times": {"relaxation_and_ground_state": ["The learned potential PET-MAD, first guess at the structure, which DFT may not use (4 atoms): 11 s on 4 vCPUs (Intel Xeon).", "r²SCAN+rVV10 single point, 3 runs (4 atoms): from 7 s (96 k-points, spin-polarised) to 9 s (144 k-points, spin-polarised, light settings) on 4 vCPUs (AMD EPYC), summing to 23 s.", "r²SCAN+rVV10 relaxation, 2 runs (4 atoms): 13 s (96 k-points, 10 steps) and 22 s (200 k-points, 11 steps) on 4 vCPUs (AMD EPYC).", "r²SCAN+rVV10 relaxation (4 atoms, 420 k-points, 7 steps): 12 s on 16 vCPUs (AMD EPYC).", "r²SCAN+rVV10 single point with band energies (4 atoms, 240 k-points, bands at 400 k-points): 7 s on 16 vCPUs (AMD EPYC).", "r²SCAN+rVV10 single point with band energies, 2 runs (4 atoms, 240 k-points): 8 s (bands at 10 k-points) and 9 s (bands at 27 k-points) on 4 vCPUs (AMD EPYC).", "Together these used 11 vCPU-minutes."]}}